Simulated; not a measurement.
{"material": "amorphous Ta₀.₈Y₀.₂O₁.₄N₀.₆ on GaN", "family": "amorphous insulators on GaN and silicon carbide", "design": {"channel": "GaN", "host": "Ta", "guest": "Y", "share": 0.2, "nitrogen": 0.3}, "what": "one periodic stack of amorphous Ta₀.₈Y₀.₂O₁.₄N₀.₆ and GaN(0001), with two interfaces", "formula": "Ga120Ta28Y7H18N143O55", "method": "Quenched from the melt with the learned potential PET-MAD, and partly relaxed in r²SCAN with the channel's inner planes held. The barriers use this stack's line-up, HSE06 edges for the channel, and dielectric-dependent PBE0 edges for the vibrating glass. The channel is two mirrored halves, whose backs are capped with hydrogen and face each other across a gap.", "check_against_measurements": {"summary": "Barriers for holes were compared with 18 photoemission values from three groups, mostly of simple oxides on GaN. A change of insulator within one group's values was 0.63 eV off, against 1.03 eV for predicting no change, but among the metal oxides alone it was hardly better than predicting no change. Barriers for electrons failed the same check (1.6 eV off, no better than no change), and oxynitrides, the interface's own dipole and the other properties are unchecked.", "properties": {"barrier for holes": {"bar": "missed, with an error in a change of 0.63 eV, where 0.5 was allowed and predicting no change gives 1.03", "least_change_taken_as_resolved": "0.65 eV"}}, "failed": {"barrier for electrons": "an error in a change of 1.63 eV, against a bar of 0.50 and 1.60 for predicting no change"}}, "known_limit": "Against 12 measured cases on GaN and SiC, ten of this method's conduction edges were within about 0.8 eV, as often high as low. MgO's was about 3 eV too low, and that of an oxide of Al and Ti 1.5 eV too high. So a change in the barrier for electrons between insulators was no better than predicting none.", "caveats": ["By our own rule, a cell is partly crystallised if its cations' strongest Bragg peak is over half a perfect crystal's. Glassy ones have 0.15 to 0.4 of it, and some lie between.", "The hybrid's gaps of these glasses can miss those of real films by about 2 eV either way. Silica's is 9.9 eV against a measured 8.9 (Afanas'ev and Stesmans, 2000), and MgO's barriers on GaN are 2.3 eV for holes and 0.1 for electrons, against a measured 1.2 and 2.8 (Supardan and colleagues, 2019)."], "against_photoemission": "This very pair wasn't compared. In the check's Ta₂O₅ on GaN, the insulator's conduction edge over the channel's valence edge is 0.78 eV above one group's measured value, and the barrier for holes is 0.44 eV above one group's measured value. Nitrogen moves the valence edge, and this design may miss by another amount.", "quench_ps": 13.8, "partly_crystallised": false, "strongest_bragg_peak_of_the_cations": 0.262, "barriers_ev": {"electrons": 0.829, "holes": 0.004}, "r2scan_gap_at_one_k_point_ev": 1.803, "largest_force_left_ev_angstrom": 0.092, "structure_from_learned_potential": {"lattice_angstrom": [[9.567, 5.524, 0.0], [-9.567, 5.524, 0.0], [0.0, 0.0, 45.876]], "sites_fractional": [["Ga", 0.9968, 0.5026, 0.6109], ["Ga", 0.1652, 0.8378, 0.6109], ["Ga", 0.0011, 0.0073, 0.61], ["Ga", 0.1647, 0.3367, 0.6101], ["Ga", 0.3306, 0.6698, 0.6093], ["Ga", 0.3353, 0.1714, 0.6104], ["Ga", 0.4976, 0.5084, 0.6147], ["Ga", 0.6625, 0.8369, 0.6121], ["Ga", 0.497, 0.0025, 0.6103], ["Ga", 0.6658, 0.3374, 0.6119], ["Ga", 0.8336, 0.6751, 0.6118], ["Ga", 0.8334, 0.1724, 0.6136], ["N", 0.1635, 0.669, 0.5967], ["N", 0.3315, 0.0032, 0.5966], ["N", 0.1687, 0.1716, 0.5972], ["N", 0.3335, 0.5032, 0.5975], ["N", 0.4982, 0.8362, 0.5972], ["N", 0.5021, 0.3439, 0.5987], ["N", 0.6641, 0.6699, 0.5985], ["N", 0.8302, 0.0045, 0.5981], ["N", 0.6658, 0.1699, 0.5984], ["N", 0.8305, 0.5051, 0.5981], ["N", 0.0002, 0.84, 0.5969], ["N", 0.9965, 0.3361, 0.5968], ["Ga", 0.166, 0.6667, 0.5545], ["Ga", 0.3329, 0.0001, 0.5545], ["Ga", 0.1671, 0.1671, 0.5546], ["Ga", 0.3342, 0.5002, 0.555], ["Ga", 0.5003, 0.8337, 0.5546], ["Ga", 0.5009, 0.3359, 0.5556], ["Ga", 0.6659, 0.6665, 0.5556], ["Ga", 0.8325, 0.0008, 0.5553], ["Ga", 0.6673, 0.1673, 0.5554], ["Ga", 0.8329, 0.5007, 0.5552], ["Ga", 0.0001, 0.834, 0.5547], ["Ga", 0.999, 0.3333, 0.5548], ["N", 0.0, 0.5, 0.541], ["N", 0.1667, 0.8333, 0.541], ["N", 0.0, 0.0, 0.541], ["N", 0.1667, 0.3333, 0.541], ["N", 0.3333, 0.6667, 0.541], ["N", 0.3333, 0.1667, 0.541], ["N", 0.5, 0.5, 0.541], ["N", 0.6667, 0.8333, 0.541], ["N", 0.5, 0.0, 0.541], ["N", 0.6667, 0.3333, 0.541], ["N", 0.8333, 0.6667, 0.541], ["N", 0.8333, 0.1667, 0.541], ["Ga", 0.0, 0.5, 0.4984], ["Ga", 0.1667, 0.8333, 0.4984], ["Ga", 0.0, 0.0, 0.4984], ["Ga", 0.1667, 0.3333, 0.4984], ["Ga", 0.3333, 0.6667, 0.4984], ["Ga", 0.3333, 0.1667, 0.4984], ["Ga", 0.5, 0.5, 0.4984], ["Ga", 0.6667, 0.8333, 0.4984], ["Ga", 0.5, 0.0, 0.4984], ["Ga", 0.6667, 0.3333, 0.4984], ["Ga", 0.8333, 0.6667, 0.4984], ["Ga", 0.8333, 0.1667, 0.4984], ["N", 0.1667, 0.6667, 0.4844], ["N", 0.3333, 1.0, 0.4844], ["N", 0.1667, 0.1667, 0.4844], ["N", 0.3333, 0.5, 0.4844], ["N", 0.5, 0.8333, 0.4844], ["N", 0.5, 0.3333, 0.4844], ["N", 0.6667, 0.6667, 0.4844], ["N", 0.8333, 1.0, 0.4844], ["N", 0.6667, 0.1667, 0.4844], ["N", 0.8333, 0.5, 0.4844], ["N", 0.0, 0.8333, 0.4844], ["N", 1.0, 0.3333, 0.4844], ["Ga", 0.1667, 0.6667, 0.4418], ["Ga", 0.3333, 1.0, 0.4418], ["Ga", 0.1667, 0.1667, 0.4418], ["Ga", 0.3333, 0.5, 0.4418], ["Ga", 0.5, 0.8333, 0.4418], ["Ga", 0.5, 0.3333, 0.4418], ["Ga", 0.6667, 0.6667, 0.4418], ["Ga", 0.8333, 1.0, 0.4418], ["Ga", 0.6667, 0.1667, 0.4418], ["Ga", 0.8333, 0.5, 0.4418], ["Ga", 0.0, 0.8333, 0.4418], ["Ga", 1.0, 0.3333, 0.4418], ["N", 0.0, 0.5, 0.4278], ["N", 0.1667, 0.8333, 0.4278], ["N", 0.0, 0.0, 0.4278], ["N", 0.1667, 0.3333, 0.4278], ["N", 0.3333, 0.6667, 0.4278], ["N", 0.3333, 0.1667, 0.4278], ["N", 0.5, 0.5, 0.4278], ["N", 0.6667, 0.8333, 0.4278], ["N", 0.5, 0.0, 0.4278], ["N", 0.6667, 0.3333, 0.4278], ["N", 0.8333, 0.6667, 0.4278], ["N", 0.8333, 0.1667, 0.4278], ["Ga", 0.0, 0.5, 0.3851], ["Ga", 0.1667, 0.8333, 0.3851], ["Ga", 0.0, 0.0, 0.3851], ["Ga", 0.1667, 0.3333, 0.3851], ["Ga", 0.3333, 0.6667, 0.3851], ["Ga", 0.3333, 0.1667, 0.3851], ["Ga", 0.5, 0.5, 0.3851], ["Ga", 0.6667, 0.8333, 0.3851], ["Ga", 0.5, 0.0, 0.3851], ["Ga", 0.6667, 0.3333, 0.3851], ["Ga", 0.8333, 0.6667, 0.3851], ["Ga", 0.8333, 0.1667, 0.3851], ["N", 0.1667, 0.6667, 0.3712], ["N", 0.3333, 1.0, 0.3712], ["N", 0.1667, 0.1667, 0.3712], ["N", 0.3333, 0.5, 0.3712], ["N", 0.5, 0.8333, 0.3712], ["N", 0.5, 0.3333, 0.3712], ["N", 0.6667, 0.6667, 0.3712], ["N", 0.8333, 1.0, 0.3712], ["N", 0.6667, 0.1667, 0.3712], ["N", 0.8333, 0.5, 0.3712], ["N", 0.0, 0.8333, 0.3712], ["N", 1.0, 0.3333, 0.3712], ["H", 0.3333, 1.0, 0.349], ["H", 0.1667, 0.1667, 0.349], ["H", 0.3333, 0.5, 0.349], ["H", 0.5, 0.8333, 0.349], ["H", 0.6667, 0.6667, 0.349], ["H", 0.6667, 0.1667, 0.349], ["H", 0.8333, 0.5, 0.349], ["H", 0.0, 0.8333, 0.349], ["H", 1.0, 0.3333, 0.349], ["Ga", 0.0098, 0.5056, 0.0025], ["Ga", 0.1785, 0.8318, 0.0013], ["Ga", 0.0077, 0.9952, 0.9996], ["Ga", 0.1692, 0.3315, 0.9974], ["Ga", 0.3403, 0.6654, 0.9971], ["Ga", 0.3383, 0.1693, 0.9996], ["Ga", 0.5058, 0.4999, 0.9997], ["Ga", 0.6721, 0.8337, 0.0012], ["Ga", 0.5003, 0.9986, 0.0068], ["Ga", 0.6696, 0.3311, 0.9978], ["Ga", 0.8364, 0.6627, 0.0021], ["Ga", 0.8404, 0.1694, 0.9997], ["N", 0.1787, 0.6675, 0.0153], ["N", 0.338, 0.0048, 0.0159], ["N", 0.1703, 0.1651, 0.0136], ["N", 0.3377, 0.4987, 0.0126], ["N", 0.5025, 0.832, 0.0139], ["N", 0.5057, 0.3343, 0.0131], ["N", 0.6696, 0.6659, 0.0148], ["N", 0.8405, 0.0003, 0.0131], ["N", 0.6699, 0.1654, 0.0137], ["N", 0.8354, 0.4949, 0.0141], ["N", 0.0073, 0.829, 0.0144], ["N", 0.0057, 0.3357, 0.0143], ["Ga", 0.1688, 0.6669, 0.0571], ["Ga", 0.3326, 0.001, 0.0579], ["Ga", 0.1671, 0.167, 0.056], ["Ga", 0.3332, 0.4994, 0.0555], ["Ga", 0.4993, 0.831, 0.0572], ["Ga", 0.5008, 0.3335, 0.0561], ["Ga", 0.6665, 0.6659, 0.057], ["Ga", 0.8349, 0.0004, 0.0562], ["Ga", 0.6687, 0.1685, 0.0569], ["Ga", 0.8333, 0.4989, 0.0567], ["Ga", 0.0011, 0.8332, 0.0568], ["Ga", 0.0016, 0.3337, 0.0565], ["N", 0.0, 0.5, 0.0706], ["N", 0.1667, 0.8333, 0.0706], ["N", 0.0, 0.0, 0.0706], ["N", 0.1667, 0.3333, 0.0706], ["N", 0.3333, 0.6667, 0.0706], ["N", 0.3333, 0.1667, 0.0706], ["N", 0.5, 0.5, 0.0706], ["N", 0.6667, 0.8333, 0.0706], ["N", 0.5, 0.0, 0.0706], ["N", 0.6667, 0.3333, 0.0706], ["N", 0.8333, 0.6667, 0.0706], ["N", 0.8333, 0.1667, 0.0706], ["Ga", 0.0, 0.5, 0.1132], ["Ga", 0.1667, 0.8333, 0.1132], ["Ga", 0.0, 0.0, 0.1132], ["Ga", 0.1667, 0.3333, 0.1132], ["Ga", 0.3333, 0.6667, 0.1132], ["Ga", 0.3333, 0.1667, 0.1132], ["Ga", 0.5, 0.5, 0.1132], ["Ga", 0.6667, 0.8333, 0.1132], ["Ga", 0.5, 0.0, 0.1132], ["Ga", 0.6667, 0.3333, 0.1132], ["Ga", 0.8333, 0.6667, 0.1132], ["Ga", 0.8333, 0.1667, 0.1132], ["N", 0.1667, 0.6667, 0.1272], ["N", 0.3333, 1.0, 0.1272], ["N", 0.1667, 0.1667, 0.1272], ["N", 0.3333, 0.5, 0.1272], ["N", 0.5, 0.8333, 0.1272], ["N", 0.5, 0.3333, 0.1272], ["N", 0.6667, 0.6667, 0.1272], ["N", 0.8333, 1.0, 0.1272], ["N", 0.6667, 0.1667, 0.1272], ["N", 0.8333, 0.5, 0.1272], ["N", 0.0, 0.8333, 0.1272], ["N", 1.0, 0.3333, 0.1272], ["Ga", 0.1667, 0.6667, 0.1698], ["Ga", 0.3333, 1.0, 0.1698], ["Ga", 0.1667, 0.1667, 0.1698], ["Ga", 0.3333, 0.5, 0.1698], ["Ga", 0.5, 0.8333, 0.1698], ["Ga", 0.5, 0.3333, 0.1698], ["Ga", 0.6667, 0.6667, 0.1698], ["Ga", 0.8333, 1.0, 0.1698], ["Ga", 0.6667, 0.1667, 0.1698], ["Ga", 0.8333, 0.5, 0.1698], ["Ga", 0.0, 0.8333, 0.1698], ["Ga", 1.0, 0.3333, 0.1698], ["N", 0.0, 0.5, 0.1838], ["N", 0.1667, 0.8333, 0.1838], ["N", 0.0, 0.0, 0.1838], ["N", 0.1667, 0.3333, 0.1838], ["N", 0.3333, 0.6667, 0.1838], ["N", 0.3333, 0.1667, 0.1838], ["N", 0.5, 0.5, 0.1838], ["N", 0.6667, 0.8333, 0.1838], ["N", 0.5, 0.0, 0.1838], ["N", 0.6667, 0.3333, 0.1838], ["N", 0.8333, 0.6667, 0.1838], ["N", 0.8333, 0.1667, 0.1838], ["Ga", 0.0, 0.5, 0.2265], ["Ga", 0.1667, 0.8333, 0.2265], ["Ga", 0.0, 0.0, 0.2265], ["Ga", 0.1667, 0.3333, 0.2265], ["Ga", 0.3333, 0.6667, 0.2265], ["Ga", 0.3333, 0.1667, 0.2265], ["Ga", 0.5, 0.5, 0.2265], ["Ga", 0.6667, 0.8333, 0.2265], ["Ga", 0.5, 0.0, 0.2265], ["Ga", 0.6667, 0.3333, 0.2265], ["Ga", 0.8333, 0.6667, 0.2265], ["Ga", 0.8333, 0.1667, 0.2265], ["N", 0.1667, 0.6667, 0.2404], ["N", 0.3333, 1.0, 0.2404], ["N", 0.1667, 0.1667, 0.2404], ["N", 0.3333, 0.5, 0.2404], ["N", 0.5, 0.8333, 0.2404], ["N", 0.5, 0.3333, 0.2404], ["N", 0.6667, 0.6667, 0.2404], ["N", 0.8333, 1.0, 0.2404], ["N", 0.6667, 0.1667, 0.2404], ["N", 0.8333, 0.5, 0.2404], ["N", 0.0, 0.8333, 0.2404], ["N", 1.0, 0.3333, 0.2404], ["H", 0.3333, 1.0, 0.2626], ["H", 0.1667, 0.1667, 0.2626], ["H", 0.3333, 0.5, 0.2626], ["H", 0.5, 0.8333, 0.2626], ["H", 0.6667, 0.6667, 0.2626], ["H", 0.6667, 0.1667, 0.2626], ["H", 0.8333, 0.5, 0.2626], ["H", 0.0, 0.8333, 0.2626], ["H", 1.0, 0.3333, 0.2626], ["O", 0.9609, 0.9711, 0.8994], ["O", 0.1732, 0.5382, 0.804], ["N", 0.9877, 0.5066, 0.6531], ["Y", 0.5181, 0.2722, 0.9223], ["O", 0.3553, 0.0184, 0.6978], ["O", 0.2804, 0.4603, 0.7648], ["O", 0.6712, 0.3216, 0.9578], ["Ta", 0.5161, 0.6821, 0.6826], ["N", 0.8637, 0.7157, 0.6527], ["O", 0.3431, 0.1531, 0.9592], ["N", 0.3537, 0.6605, 0.9544], ["N", 0.6573, 0.1853, 0.702], ["Ta", 0.2344, 0.4121, 0.8047], ["O", 0.4066, 0.5504, 0.9035], ["N", 0.2486, 0.8522, 0.9624], ["O", 0.6999, 0.7349, 0.7009], ["O", 0.9918, 0.0277, 0.6506], ["N", 0.8593, 0.5041, 0.7036], ["O", 0.4903, 0.3279, 0.7019], ["Y", 0.5908, 0.8699, 0.8239], ["O", 0.6473, 0.811, 0.9616], ["Ta", 0.5313, 0.6583, 0.937], ["Ta", 0.7114, 0.1182, 0.8796], ["O", 0.4719, 0.9865, 0.6504], ["N", 0.475, 0.1686, 0.8151], ["Y", 0.689, 0.6166, 0.804], ["Ta", 0.0259, 0.5917, 0.8009], ["O", 0.4291, 0.4412, 0.8138], ["O", 0.4419, 0.8009, 0.6976], ["Ta", 0.8868, 0.121, 0.7791], ["Ta", 0.6724, 0.7725, 0.7494], ["O", 0.2848, 0.5179, 0.701], ["Y", 0.3514, 0.3771, 0.7271], ["O", 0.3116, 0.7954, 0.9034], ["Ta", 0.7911, 0.4752, 0.8625], ["O", 0.1622, 0.2194, 0.7045], ["Ta", 0.0193, 0.1826, 0.6798], ["O", 0.8427, 0.1962, 0.7474], ["Ta", 0.1599, 0.5001, 0.6698], ["O", 0.7563, 0.4078, 0.9019], ["O", 0.8142, 0.6527, 0.8672], ["O", 0.6421, 0.9309, 0.7364], ["Ta", 0.6958, 0.2482, 0.8095], ["O", 0.1531, 0.2404, 0.8963], ["Ta", 0.3638, 0.9504, 0.8815], ["O", 0.2064, 0.9293, 0.8581], ["Ta", 0.1952, 0.9667, 0.9414], ["O", 0.8504, 0.1898, 0.9605], ["O", 0.0379, 0.5508, 0.9625], ["Ta", 0.8229, 0.3372, 0.6809], ["O", 0.8212, 0.6577, 0.9623], ["N", 0.7268, 0.0848, 0.8018], ["O", 0.067, 0.2383, 0.7974], ["Ta", 0.3267, 0.8623, 0.6759], ["O", 0.4935, 0.6323, 0.7276], ["O", 0.8822, 0.0158, 0.6988], ["O", 0.2304, 0.4464, 0.8496], ["Y", 0.8766, 0.3761, 0.9355], ["Ta", 0.2232, 0.4374, 0.8898], ["Ta", 0.9094, 0.6382, 0.736], ["O", 0.199, 0.9918, 0.788], ["N", 0.054, 0.6293, 0.7588], ["Ta", 0.1995, 0.6678, 0.937], ["N", 0.0491, 0.7861, 0.9215], ["N", 0.1633, 0.8193, 0.6519], ["O", 0.4894, 0.542, 0.6557], ["O", 0.1734, 0.6836, 0.6977], ["Ta", 0.6367, 0.0963, 0.7389], ["N", 0.5781, 0.7347, 0.7842], ["Y", 0.9929, 0.1479, 0.9344], ["O", 0.3719, 0.1855, 0.6495], ["Ta", 0.4907, 0.1965, 0.6792], ["N", 0.1177, 0.5055, 0.9091], ["N", 0.2897, 0.0692, 0.9039], ["N", 0.2443, 0.1915, 0.8443], ["O", 0.6709, 0.4284, 0.8263], ["O", 0.5442, 0.0913, 0.9019], ["Ta", 0.8259, 0.8589, 0.6718], ["O", 0.319, 0.6642, 0.6506], ["O", 0.5196, 0.5098, 0.9578], ["O", 0.1878, 0.7678, 0.8168], ["Ta", 0.1453, 0.0674, 0.8751], ["O", 0.5135, 0.3418, 0.8753], ["Ta", 0.4393, 0.3004, 0.8377], ["O", 0.6166, 0.2216, 0.7673], ["O", 0.8583, 0.9503, 0.7681], ["O", 0.6708, 0.7374, 0.8396], ["N", 0.7376, 0.2514, 0.8508], ["O", 0.8639, 0.2095, 0.9041], ["Y", 0.2913, 0.6562, 0.7373], ["O", 0.4347, 0.9816, 0.7534], ["O", 0.3715, 0.2407, 0.7593], ["N", 0.6598, 0.831, 0.654], ["Ta", 0.8932, 0.7942, 0.934], ["O", 0.8501, 0.1981, 0.654], ["N", 0.7601, 0.6516, 0.7551], ["Ta", 0.7935, 0.8286, 0.8725], ["O", 0.9613, 0.5289, 0.8468], ["O", 0.1513, 0.3067, 0.9588], ["Ta", 0.0955, 0.8711, 0.8193], ["O", 0.8656, 0.3969, 0.7959], ["O", 0.998, 0.343, 0.6961], ["Ta", 0.9951, 0.6786, 0.6734], ["O", 0.9887, 0.7865, 0.7081], ["N", 0.019, 0.9673, 0.9577], ["O", 0.4767, 0.9453, 0.8523], ["N", 0.7072, 0.7421, 0.91], ["O", 0.6692, 0.3186, 0.6533], ["N", 0.9346, 0.7101, 0.8064], ["Ta", 0.3927, 0.1054, 0.7762], ["N", 0.1488, 0.3449, 0.6508], ["O", 0.9888, 0.9322, 0.8474], ["N", 0.7326, 0.9678, 0.8657]]}, "structure_after_r2scan": {"lattice_angstrom": [[9.567, 5.524, 0.0], [-9.567, 5.524, 0.0], [0.0, 0.0, 45.876]], "sites_fractional": [["Ga", 0.994, 0.5001, 0.6115], ["Ga", 0.1627, 0.8349, 0.6113], ["Ga", 0.9987, 0.0045, 0.6102], ["Ga", 0.1622, 0.3347, 0.6105], ["Ga", 0.3274, 0.6661, 0.6096], ["Ga", 0.3325, 0.1685, 0.6104], ["Ga", 0.4951, 0.505, 0.6143], ["Ga", 0.6612, 0.834, 0.6122], ["Ga", 0.4944, 0.9993, 0.6106], ["Ga", 0.6629, 0.3341, 0.612], ["Ga", 0.8318, 0.6723, 0.6121], ["Ga", 0.8311, 0.1697, 0.6134], ["N", 0.1611, 0.6664, 0.5968], ["N", 0.3294, 0.0006, 0.5967], ["N", 0.1662, 0.1695, 0.5974], ["N", 0.3312, 0.5009, 0.5974], ["N", 0.496, 0.8331, 0.5975], ["N", 0.4998, 0.3407, 0.5987], ["N", 0.6625, 0.6674, 0.5984], ["N", 0.8284, 0.002, 0.5981], ["N", 0.6631, 0.167, 0.5983], ["N", 0.828, 0.5022, 0.5982], ["N", 0.9983, 0.8379, 0.597], ["N", 0.9942, 0.3342, 0.5969], ["Ga", 0.1656, 0.6664, 0.5548], ["Ga", 0.3325, 0.9996, 0.5547], ["Ga", 0.1667, 0.167, 0.5548], ["Ga", 0.3337, 0.4999, 0.555], ["Ga", 0.4999, 0.8334, 0.5549], ["Ga", 0.5007, 0.3355, 0.5556], ["Ga", 0.6658, 0.6663, 0.5557], ["Ga", 0.8322, 0.0005, 0.5554], ["Ga", 0.6669, 0.1668, 0.5555], ["Ga", 0.8327, 0.5005, 0.5554], ["Ga", 0.0, 0.8338, 0.5549], ["Ga", 0.9988, 0.3334, 0.555], ["N", 0.0, 0.5, 0.541], ["N", 0.1667, 0.8333, 0.541], ["N", 0.0, 0.0, 0.541], ["N", 0.1667, 0.3333, 0.541], ["N", 0.3333, 0.6667, 0.541], ["N", 0.3333, 0.1667, 0.541], ["N", 0.5, 0.5, 0.541], ["N", 0.6667, 0.8333, 0.541], ["N", 0.5, 0.0, 0.541], ["N", 0.6667, 0.3333, 0.541], ["N", 0.8333, 0.6667, 0.541], ["N", 0.8333, 0.1667, 0.541], ["Ga", 0.0, 0.5, 0.4984], ["Ga", 0.1667, 0.8333, 0.4984], ["Ga", 0.0, 0.0, 0.4984], ["Ga", 0.1667, 0.3333, 0.4984], ["Ga", 0.3333, 0.6667, 0.4984], ["Ga", 0.3333, 0.1667, 0.4984], ["Ga", 0.5, 0.5, 0.4984], ["Ga", 0.6667, 0.8333, 0.4984], ["Ga", 0.5, 0.0, 0.4984], ["Ga", 0.6667, 0.3333, 0.4984], ["Ga", 0.8333, 0.6667, 0.4984], ["Ga", 0.8333, 0.1667, 0.4984], ["N", 0.1667, 0.6667, 0.4844], ["N", 0.3333, 1.0, 0.4844], ["N", 0.1667, 0.1667, 0.4844], ["N", 0.3333, 0.5, 0.4844], ["N", 0.5, 0.8333, 0.4844], ["N", 0.5, 0.3333, 0.4844], ["N", 0.6667, 0.6667, 0.4844], ["N", 0.8333, 1.0, 0.4844], ["N", 0.6667, 0.1667, 0.4844], ["N", 0.8333, 0.5, 0.4844], ["N", 0.0, 0.8333, 0.4844], ["N", 1.0, 0.3333, 0.4844], ["Ga", 0.1667, 0.6667, 0.4418], ["Ga", 0.3333, 1.0, 0.4418], ["Ga", 0.1667, 0.1667, 0.4418], ["Ga", 0.3333, 0.5, 0.4418], ["Ga", 0.5, 0.8333, 0.4418], ["Ga", 0.5, 0.3333, 0.4418], ["Ga", 0.6667, 0.6667, 0.4418], ["Ga", 0.8333, 1.0, 0.4418], ["Ga", 0.6667, 0.1667, 0.4418], ["Ga", 0.8333, 0.5, 0.4418], ["Ga", 0.0, 0.8333, 0.4418], ["Ga", 1.0, 0.3333, 0.4418], ["N", 0.0, 0.5, 0.4278], ["N", 0.1667, 0.8333, 0.4278], ["N", 0.0, 0.0, 0.4278], ["N", 0.1667, 0.3333, 0.4278], ["N", 0.3333, 0.6667, 0.4278], ["N", 0.3333, 0.1667, 0.4278], ["N", 0.5, 0.5, 0.4278], ["N", 0.6667, 0.8333, 0.4278], ["N", 0.5, 0.0, 0.4278], ["N", 0.6667, 0.3333, 0.4278], ["N", 0.8333, 0.6667, 0.4278], ["N", 0.8333, 0.1667, 0.4278], ["Ga", 0.0, 0.5, 0.3851], ["Ga", 0.1667, 0.8333, 0.3851], ["Ga", 0.0, 0.0, 0.3851], ["Ga", 0.1667, 0.3333, 0.3851], ["Ga", 0.3333, 0.6667, 0.3851], ["Ga", 0.3333, 0.1667, 0.3851], ["Ga", 0.5, 0.5, 0.3851], ["Ga", 0.6667, 0.8333, 0.3851], ["Ga", 0.5, 0.0, 0.3851], ["Ga", 0.6667, 0.3333, 0.3851], ["Ga", 0.8333, 0.6667, 0.3851], ["Ga", 0.8333, 0.1667, 0.3851], ["N", 0.1667, 0.6667, 0.3712], ["N", 0.3333, 1.0, 0.3712], ["N", 0.1667, 0.1667, 0.3712], ["N", 0.3333, 0.5, 0.3712], ["N", 0.5, 0.8333, 0.3712], ["N", 0.5, 0.3333, 0.3712], ["N", 0.6667, 0.6667, 0.3712], ["N", 0.8333, 1.0, 0.3712], ["N", 0.6667, 0.1667, 0.3712], ["N", 0.8333, 0.5, 0.3712], ["N", 0.0, 0.8333, 0.3712], ["N", 1.0, 0.3333, 0.3712], ["H", 0.3333, 1.0, 0.349], ["H", 0.1667, 0.1667, 0.349], ["H", 0.3333, 0.5, 0.349], ["H", 0.5, 0.8333, 0.349], ["H", 0.6667, 0.6667, 0.349], ["H", 0.6667, 0.1667, 0.349], ["H", 0.8333, 0.5, 0.349], ["H", 0.0, 0.8333, 0.349], ["H", 1.0, 0.3333, 0.349], ["Ga", 0.0073, 0.5027, 0.0021], ["Ga", 0.1735, 0.8281, 0.0005], ["Ga", 0.0053, 0.9965, 0.9994], ["Ga", 0.1682, 0.3298, 0.9976], ["Ga", 0.3395, 0.6635, 0.9982], ["Ga", 0.3348, 0.1658, 0.9993], ["Ga", 0.504, 0.498, 0.9996], ["Ga", 0.6716, 0.8321, 0.0003], ["Ga", 0.5009, 0.9989, 0.0068], ["Ga", 0.6661, 0.3297, 0.9976], ["Ga", 0.8356, 0.6631, 0.001], ["Ga", 0.8393, 0.1707, 0.9998], ["N", 0.1766, 0.6658, 0.0151], ["N", 0.3355, 0.0004, 0.0151], ["N", 0.1691, 0.1638, 0.0139], ["N", 0.3372, 0.4973, 0.013], ["N", 0.5033, 0.832, 0.0136], ["N", 0.5023, 0.3317, 0.0131], ["N", 0.6685, 0.6644, 0.0145], ["N", 0.8379, 0.0002, 0.0131], ["N", 0.6689, 0.166, 0.014], ["N", 0.8338, 0.4948, 0.0135], ["N", 0.0049, 0.8291, 0.0142], ["N", 0.0055, 0.3353, 0.0146], ["Ga", 0.1683, 0.6668, 0.0569], ["Ga", 0.332, 0.0005, 0.0574], ["Ga", 0.1668, 0.1667, 0.056], ["Ga", 0.3331, 0.4989, 0.0557], ["Ga", 0.4999, 0.8312, 0.057], ["Ga", 0.5002, 0.3332, 0.0559], ["Ga", 0.6665, 0.6657, 0.0567], ["Ga", 0.8346, 0.0004, 0.056], ["Ga", 0.6687, 0.1687, 0.0569], ["Ga", 0.8331, 0.4991, 0.0562], ["Ga", 0.0005, 0.8331, 0.0564], ["Ga", 0.0017, 0.3338, 0.0565], ["N", 0.0, 0.5, 0.0706], ["N", 0.1667, 0.8333, 0.0706], ["N", 0.0, 0.0, 0.0706], ["N", 0.1667, 0.3333, 0.0706], ["N", 0.3333, 0.6667, 0.0706], ["N", 0.3333, 0.1667, 0.0706], ["N", 0.5, 0.5, 0.0706], ["N", 0.6667, 0.8333, 0.0706], ["N", 0.5, 0.0, 0.0706], ["N", 0.6667, 0.3333, 0.0706], ["N", 0.8333, 0.6667, 0.0706], ["N", 0.8333, 0.1667, 0.0706], ["Ga", 0.0, 0.5, 0.1132], ["Ga", 0.1667, 0.8333, 0.1132], ["Ga", 0.0, 0.0, 0.1132], ["Ga", 0.1667, 0.3333, 0.1132], ["Ga", 0.3333, 0.6667, 0.1132], ["Ga", 0.3333, 0.1667, 0.1132], ["Ga", 0.5, 0.5, 0.1132], ["Ga", 0.6667, 0.8333, 0.1132], ["Ga", 0.5, 0.0, 0.1132], ["Ga", 0.6667, 0.3333, 0.1132], ["Ga", 0.8333, 0.6667, 0.1132], ["Ga", 0.8333, 0.1667, 0.1132], ["N", 0.1667, 0.6667, 0.1272], ["N", 0.3333, 1.0, 0.1272], ["N", 0.1667, 0.1667, 0.1272], ["N", 0.3333, 0.5, 0.1272], ["N", 0.5, 0.8333, 0.1272], ["N", 0.5, 0.3333, 0.1272], ["N", 0.6667, 0.6667, 0.1272], ["N", 0.8333, 1.0, 0.1272], ["N", 0.6667, 0.1667, 0.1272], ["N", 0.8333, 0.5, 0.1272], ["N", 0.0, 0.8333, 0.1272], ["N", 1.0, 0.3333, 0.1272], ["Ga", 0.1667, 0.6667, 0.1698], ["Ga", 0.3333, 1.0, 0.1698], ["Ga", 0.1667, 0.1667, 0.1698], ["Ga", 0.3333, 0.5, 0.1698], ["Ga", 0.5, 0.8333, 0.1698], ["Ga", 0.5, 0.3333, 0.1698], ["Ga", 0.6667, 0.6667, 0.1698], ["Ga", 0.8333, 1.0, 0.1698], ["Ga", 0.6667, 0.1667, 0.1698], ["Ga", 0.8333, 0.5, 0.1698], ["Ga", 0.0, 0.8333, 0.1698], ["Ga", 1.0, 0.3333, 0.1698], ["N", 0.0, 0.5, 0.1838], ["N", 0.1667, 0.8333, 0.1838], ["N", 0.0, 0.0, 0.1838], ["N", 0.1667, 0.3333, 0.1838], ["N", 0.3333, 0.6667, 0.1838], ["N", 0.3333, 0.1667, 0.1838], ["N", 0.5, 0.5, 0.1838], ["N", 0.6667, 0.8333, 0.1838], ["N", 0.5, 0.0, 0.1838], ["N", 0.6667, 0.3333, 0.1838], ["N", 0.8333, 0.6667, 0.1838], ["N", 0.8333, 0.1667, 0.1838], ["Ga", 0.0, 0.5, 0.2265], ["Ga", 0.1667, 0.8333, 0.2265], ["Ga", 0.0, 0.0, 0.2265], ["Ga", 0.1667, 0.3333, 0.2265], ["Ga", 0.3333, 0.6667, 0.2265], ["Ga", 0.3333, 0.1667, 0.2265], ["Ga", 0.5, 0.5, 0.2265], ["Ga", 0.6667, 0.8333, 0.2265], ["Ga", 0.5, 0.0, 0.2265], ["Ga", 0.6667, 0.3333, 0.2265], ["Ga", 0.8333, 0.6667, 0.2265], ["Ga", 0.8333, 0.1667, 0.2265], ["N", 0.1667, 0.6667, 0.2404], ["N", 0.3333, 1.0, 0.2404], ["N", 0.1667, 0.1667, 0.2404], ["N", 0.3333, 0.5, 0.2404], ["N", 0.5, 0.8333, 0.2404], ["N", 0.5, 0.3333, 0.2404], ["N", 0.6667, 0.6667, 0.2404], ["N", 0.8333, 1.0, 0.2404], ["N", 0.6667, 0.1667, 0.2404], ["N", 0.8333, 0.5, 0.2404], ["N", 0.0, 0.8333, 0.2404], ["N", 1.0, 0.3333, 0.2404], ["H", 0.3333, 1.0, 0.2626], ["H", 0.1667, 0.1667, 0.2626], ["H", 0.3333, 0.5, 0.2626], ["H", 0.5, 0.8333, 0.2626], ["H", 0.6667, 0.6667, 0.2626], ["H", 0.6667, 0.1667, 0.2626], ["H", 0.8333, 0.5, 0.2626], ["H", 0.0, 0.8333, 0.2626], ["H", 1.0, 0.3333, 0.2626], ["O", 0.9331, 0.98, 0.8988], ["O", 0.1457, 0.5202, 0.8035], ["N", 0.9798, 0.5008, 0.6537], ["Y", 0.5005, 0.2649, 0.9223], ["O", 0.3502, 0.0122, 0.6981], ["O", 0.2673, 0.4518, 0.7646], ["O", 0.6579, 0.3155, 0.9579], ["Ta", 0.5115, 0.6733, 0.6824], ["N", 0.8611, 0.7113, 0.6529], ["O", 0.3324, 0.1408, 0.9594], ["N", 0.3574, 0.6601, 0.9558], ["N", 0.6482, 0.1744, 0.7012], ["Ta", 0.2142, 0.4002, 0.804], ["O", 0.4011, 0.5442, 0.9037], ["N", 0.2162, 0.8314, 0.9603], ["O", 0.6946, 0.727, 0.7011], ["O", 0.9859, 0.0213, 0.6507], ["N", 0.8481, 0.4923, 0.7038], ["O", 0.4828, 0.3214, 0.7018], ["Y", 0.5606, 0.8603, 0.823], ["O", 0.6595, 0.8071, 0.9605], ["Ta", 0.526, 0.6504, 0.9365], ["Ta", 0.6845, 0.1057, 0.8799], ["O", 0.4638, 0.9793, 0.6504], ["N", 0.4459, 0.1434, 0.8131], ["Y", 0.6667, 0.6029, 0.8061], ["Ta", 0.9981, 0.5728, 0.8016], ["O", 0.4053, 0.4189, 0.8124], ["O", 0.435, 0.7894, 0.6966], ["Ta", 0.8664, 0.1065, 0.7799], ["Ta", 0.6566, 0.7584, 0.7508], ["O", 0.2729, 0.5075, 0.7022], ["Y", 0.3408, 0.3653, 0.7275], ["O", 0.2899, 0.7837, 0.9045], ["Ta", 0.7495, 0.4507, 0.8616], ["O", 0.1555, 0.2122, 0.7039], ["Ta", 0.0125, 0.1761, 0.6795], ["O", 0.8214, 0.1758, 0.7472], ["Ta", 0.1527, 0.4942, 0.6711], ["O", 0.7296, 0.3984, 0.902], ["O", 0.758, 0.6235, 0.8624], ["O", 0.6289, 0.9134, 0.7344], ["Ta", 0.6692, 0.2315, 0.8083], ["O", 0.1449, 0.2372, 0.8958], ["Ta", 0.3416, 0.9409, 0.8827], ["O", 0.1802, 0.9099, 0.8601], ["Ta", 0.1749, 0.9603, 0.9407], ["O", 0.8484, 0.1984, 0.9609], ["O", 0.0318, 0.5394, 0.9621], ["Ta", 0.8139, 0.3282, 0.6809], ["O", 0.8235, 0.6614, 0.9612], ["N", 0.7064, 0.0709, 0.8018], ["O", 0.0485, 0.2265, 0.7975], ["Ta", 0.3198, 0.8548, 0.6762], ["O", 0.4849, 0.6188, 0.7265], ["O", 0.8759, 0.0106, 0.6989], ["O", 0.2258, 0.4437, 0.8487], ["Y", 0.8597, 0.3744, 0.9343], ["Ta", 0.2186, 0.4318, 0.8889], ["Ta", 0.8869, 0.6223, 0.7365], ["O", 0.1758, 0.965, 0.7869], ["N", 0.0248, 0.6127, 0.7599], ["Ta", 0.1987, 0.6552, 0.938], ["N", 0.0253, 0.8097, 0.9168], ["N", 0.1564, 0.8117, 0.6521], ["O", 0.4829, 0.5351, 0.6551], ["O", 0.1684, 0.6797, 0.6982], ["Ta", 0.6203, 0.0771, 0.7376], ["N", 0.5452, 0.7188, 0.783], ["Y", 0.9876, 0.1585, 0.9336], ["O", 0.3637, 0.1784, 0.6495], ["Ta", 0.4834, 0.1898, 0.6791], ["N", 0.1113, 0.4943, 0.9097], ["N", 0.2735, 0.0662, 0.9038], ["N", 0.217, 0.1666, 0.8441], ["O", 0.641, 0.4029, 0.8227], ["O", 0.5218, 0.0797, 0.9036], ["Ta", 0.8213, 0.8523, 0.6728], ["O", 0.3093, 0.657, 0.6507], ["O", 0.5145, 0.5029, 0.9577], ["O", 0.1625, 0.7462, 0.8186], ["Ta", 0.12, 0.0499, 0.8761], ["O", 0.4979, 0.3229, 0.8724], ["Ta", 0.4119, 0.2754, 0.8356], ["O", 0.591, 0.1959, 0.7658], ["O", 0.8354, 0.9336, 0.7698], ["O", 0.6518, 0.742, 0.8372], ["N", 0.7044, 0.2326, 0.8501], ["O", 0.8387, 0.2029, 0.9039], ["Y", 0.3031, 0.6583, 0.7383], ["O", 0.4153, 0.9496, 0.7531], ["O", 0.345, 0.211, 0.757], ["N", 0.6565, 0.8238, 0.6541], ["Ta", 0.8706, 0.8033, 0.9341], ["O", 0.8441, 0.1905, 0.6536], ["N", 0.7355, 0.6328, 0.7566], ["Ta", 0.7731, 0.8225, 0.8705], ["O", 0.9231, 0.5102, 0.8467], ["O", 0.1538, 0.3056, 0.9591], ["Ta", 0.0767, 0.8545, 0.8201], ["O", 0.843, 0.3771, 0.7954], ["O", 0.9887, 0.3338, 0.6962], ["Ta", 0.9889, 0.6721, 0.6743], ["O", 0.9744, 0.7726, 0.7092], ["N", 0.0102, 0.9754, 0.9578], ["O", 0.455, 0.9385, 0.8536], ["N", 0.6921, 0.7318, 0.9088], ["O", 0.6615, 0.3116, 0.6532], ["N", 0.9147, 0.6982, 0.8071], ["Ta", 0.3664, 0.0761, 0.7741], ["N", 0.1445, 0.3423, 0.651], ["O", 0.9621, 0.9085, 0.8489], ["N", 0.7058, 0.9548, 0.8664]]}, "definitions": "The barrier for holes is the channel's valence edge less the insulator's, and that for electrons is the insulator's conduction edge less the channel's. By our own rule, the glass's valence edge passes over one filled level for every 20 anions, which in oxides usually puts it 0.2 to 0.7 eV under the highest, and with nitrogen can put it further. Its conduction edge passes over up to as many empty levels that are spread over fewer than ten atoms.", "run_times": ["r²SCAN and HSE06 on the channel's crystal (4 atoms): 11 s on 16 vCPUs (Intel Xeon).", "melt, quench and vibrations of the glass with PET-MAD, 6 runs (105 atoms): 1,091 to 4,644 s each on 4 vCPUs (AMD EPYC, Intel Xeon).", "r²SCAN relaxation of the glass in the DFT code, 6 runs (105 atoms): 288 to 710 s each on 16 vCPUs (Intel Xeon).", "levels of the glass in the DFT code, once with HSE06 and twice with dielectric-dependent PBE0, 6 runs (105 atoms): 411 to 767 s each on 16 vCPUs (Intel Xeon).", "melt and quench of the insulator on the channel with PET-MAD, 10 runs (281 atoms): 722 to 2,167 s each on 16 vCPUs (AMD EPYC, Intel Xeon).", "r²SCAN relaxation of the stack in the DFT code, 10 runs (371 atoms): 371 to 857 s each on 16 vCPUs (Intel Xeon)."]}